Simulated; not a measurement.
{"formula": "VRe", "space_group": "Pm-3m", "property": "Bader charges", "method": {"name": "r²SCAN, with Bader's analysis of the density", "program": "our DFT code", "known_error": "In our tests on over 100 crystals, our DFT code's and VASP's mean charges of an element differed by 0.01 e in the median, and by about 0.3 e at most, in perchlorates, where our DFT code's match a calculation with all the electrons."}, "notes": ["A Bader charge is not an oxidation state: in a salt it's usually smaller, and in an alloy it also counts how the atoms share the space.", "Our own script averages the atoms' charges, and gives any maximum of the density on a bond between two like atoms of a non-metal or metalloid to those atoms.", "Electrons between the atoms, as in an electride, count as an atom's unless the density has a maximum there.", "The values leave out spin–orbit coupling."], "values": {"mean_charges_e": {"V": 1.06, "Re": -1.06}, "mean_basin_volumes_Å3": {"V": 9.0, "Re": 18.6}}, "structure": {"cell": {"a": 3.021}, "sites": [["V", "1a", 0, 0, 0], ["Re", "1b", 0.5, 0.5, 0.5]], "relaxed_in": "r²SCAN", "starting_structure": "a calculated one from the Open Quantum Materials Database"}, "ground_state": {"method": "r²SCAN", "program": "our DFT code", "energy_above_hull_meV_per_atom": 0, "magnetic_order": "none"}, "run_times": {"this_property": ["Our DFT code, r²SCAN single point with Bader charges (2 atoms, 8,788 k-points): 10 s on 4 vCPUs (Intel Xeon)."]}}